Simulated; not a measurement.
{"formula": "Co2SbTe2", "space_group": "P6_3/mmc", "property": "orbital make-up of the electronic states", "method": {"name": "r²SCAN+rVV10, with Löwdin's projections of the states", "program": "our DFT code", "known_error": "In our tests on 61 crystals, our DFT code and VASP agreed within 0.05 eV on a centre and 1 point on a share nine times in ten, but another choice of orbitals often changes a share by 10 to 60% of itself, and typically moves a centre by 0.1 eV, or by 0.3 for an early metal's d and 0.7 for a metal's p."}, "notes": ["Our DFT code projects the states on free atoms' orbitals, made orthogonal by Löwdin's method, and our own script averages over energy, so counts and shares are approximate.", "A shell's centre is the mean energy of the middle 80% of its filled states, over all its element's atoms, and its marks are the means around their 10% and 90% points. Its count includes its share of the bonds, so a formally empty shell has one too.", "Energies are from the Fermi level, and states are counted down to −12 eV, or −17 for Sb 5s, Sb 5p, Te 5s and Te 5p. A shell may have gaps between its marks, so its centre is a mean and needn't be a level. Weight in a distant band can pull a mark far out, and the centre too.", "Densities of states are of both spins, and are converged to about 5%, except beside narrow peaks and in dips. Those at the Fermi level are averaged over about 0.1 eV, so beside a steep edge they take in its tail.", "The rest of the states lies in shells that aren't named, such as most elements' outer s, or in no orbital, as between the atoms. Most metals' empty p shells aren't projected on, so their neighbours' counts and shares take in part of that weight.", "These states are calculated without spin–orbit coupling, which would split Sb 5p and Te 5p.", "The remaining notes are on the crystal's structure and ground state.", "r²SCAN puts the magnetic metals Cr, Fe and Co too low in energy beside many of their compounds, so this crystal's energy above the hull may be too high."], "values": {"filled_shells": {"Co 3d": {"electrons_per_atom": 8.0, "centre_eV": -1.71, "lower_mark_eV": -3.6, "upper_mark_eV": -0.6}, "Sb 5s": {"electrons_per_atom": 1.7, "centre_eV": -9.96, "lower_mark_eV": -12.1, "upper_mark_eV": -5.3}, "Sb 5p": {"electrons_per_atom": 3.4, "centre_eV": -4.1, "lower_mark_eV": -7.3, "upper_mark_eV": -1.4}, "Te 5s": {"electrons_per_atom": 1.9, "centre_eV": -11.6, "lower_mark_eV": -12.9, "upper_mark_eV": -7.4}, "Te 5p": {"electrons_per_atom": 4.1, "centre_eV": -3.42, "lower_mark_eV": -5.9, "upper_mark_eV": -1.0}}, "states_at_the_fermi_level_per_eV_per_atom": 0.5, "mean_states_per_eV_per_atom_in_ranges_from_the_fermi_level": {"−1.5 to 0 eV": 1.42, "−0.3 to 0 eV": 0.52, "0 to 0.3 eV": 0.53, "0 to 1.5 eV": 0.5}, "shares_at_the_fermi_level_percent": {"Co 3d": 58, "Te 5p": 27, "Sb 5p": 8, "Te 5s": 2, "Sb 5s": 1, "the rest": 4}, "states_at_the_fermi_level_per_eV_per_atom_of_its_element": {"Co 3d": 0.73, "Sb 5s": 0.018, "Sb 5p": 0.2, "Te 5s": 0.022, "Te 5p": 0.34}}, "structure": {"cell": {"a": 3.796, "c": 16.189}, "sites": [["Co", "4e", 0, 0, 0.1695], ["Sb", "2c", "1/3", "2/3", 0.25], ["Te", "4f", "1/3", "2/3", 0.5897]], "relaxed_in": "r²SCAN+rVV10", "starting_structure": "a calculated one, made by putting other elements into a structure from the Materials Project or the Crystallography Open Database and relaxing it with the learned potential PET-OMat"}, "ground_state": {"method": "r²SCAN+rVV10", "program": "our DFT code", "energy_above_hull_meV_per_atom": 69, "magnetic_order": "none"}, "notes_on_the_results": {"notes": ["Within 1.5 eV of the Fermi level the density of states, per eV and atom and averaged over about 0.1 eV, is highest (2.52) at −1.20 eV. It stays above half of that from −1.53 to −0.58 eV, which reaches beyond those 1.5 eV. Within 1.5 eV of the Fermi level it is lowest (0.39) at +1.10 eV."]}, "run_times": {"this_property": ["Our DFT code, r²SCAN+rVV10 single point with density of states (10 atoms, 363 k-points, 1,600-point k-mesh for the density of states): 17 s on 16 vCPUs (AMD EPYC)."]}}